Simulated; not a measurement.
{"formula": "K3Li2ZnF8", "space_group": "C2/m", "property": "band gap", "method": {"name": "HSE06, without phonons or spin–orbit coupling", "program": "dft", "known_error": "We have no test on such magnets, and in our tests on 44 magnetic insulators of 3d metals HSE06 missed the measured gap by 0.7 eV on average."}, "notes": ["Whether the gap is direct is judged in the zone of the magnetic cell, which is 4 times as large as the crystal's primitive cell and folds its bands.", "The remaining notes are on the crystal's structure and ground state.", "r²SCAN can choose the wrong magnetic order, or give one to a crystal that really has none."], "caution": "The crystal's structure or ground state is in some doubt; see the notes after the results.", "values": {"band_gap_eV": 2.56, "gap_type": "direct", "least_direct_gap_eV": 2.56, "sizes_of_the_largest_moments_within_atomic_spheres_μB": {"F": 0.47}}, "structure": {"cell": {"a": 9.807, "b": 5.692, "c": 7.202, "beta": 94.1}, "sites": [["K", "2a", 0, 0, 0], ["K", "4i", 0.3313, 0, 0.3545], ["Li", "4i", 0.3441, 0, 0.762], ["Zn", "2c", 0, 0, 0.5], ["F", "4i", 0.1616, 0, 0.7007], ["F", "4i", 0.4011, 0, 0.0139], ["F", "8j", 0.0879, 0.2428, 0.3439]], "relaxed_in": "r²SCAN", "starting_structure": "a calculated one from the Alexandria database"}, "ground_state": {"method": "r²SCAN", "program": "dft", "energy_above_hull_meV_per_atom": 43, "band_gap_eV": 0.52, "magnetic_order": "antiferromagnetic", "kind_of_order_is_decided_in_this_method": false}, "notes_on_the_results": {"notes": ["The remaining notes are on the crystal's structure and ground state.", "The crystal's relaxation began in space group P-3m1 with 14 atoms in the primitive cell, and didn't keep that symmetry.", "The magnetic order is undecided, since a start with parallel spins from this structure ends lower.", "Against the structure on which the magnetic orders were first compared, the lowest one's relaxation strains the crystal by up to 4.4% and shifts atoms by up to 0.67 Å.", "Relaxed from the crystal's structure, a start with parallel spins ends as low or lower, so the magnetic order is in doubt."]}, "run_times": {"this_property": ["HSE06 single point with band energies (56 atoms, 12 k-points, bands at 6 k-points, spin-polarised): 3.6 min on 32 vCPUs (Intel Xeon)."]}}